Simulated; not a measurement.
{"formula": "BaLaAgSe2S", "space_group": "Cmcm", "property": "quasiparticle band gap", "method": {"name": "G₀W₀ from r²SCAN with the DFT code's correction for the incomplete basis and the self-energy's off-diagonal terms, without phonons or spin–orbit coupling, but for the values that name the coupling", "program": "The DFT code, with the basis correction and the off-diagonal terms from", "known_error": "In our tests on 29 compounds of Ag, G₀W₀ from r²SCAN with the basis correction and the self-energy's diagonal alone missed 16 measured band gaps by 0.2 eV on average (by 7% in the median) and by 0.4 at worst, and was too wide in 4 and too narrow in 12. It lay from 0.27 eV below to 0.70 eV above the 13 measured optical gaps, which excitons can lower, and differed from them by 9% in the median. Spin–orbit coupling was included in those tests."}, "notes": ["For the gap with spin–orbit coupling, each band edge is moved as the coupling moves it in r²SCAN.", "Coordinates of k are in the reciprocal axes of the conventional cell."], "structure": {"cell": {"a": 4.343, "b": 14.02, "c": 10.804}, "sites": [["Ag", "4c", 0, 0.4732, 0.25], ["Ba", "4c", 0, 0.7399, 0.25], ["La", "4a", 0, 0, 0], ["Se", "8f", 0, 0.3567, 0.0588], ["S", "4c", 0, 0.0755, 0.25]], "relaxed_in": "r²SCAN+rVV10", "starting_structure": "a calculated one from the Open Quantum Materials Database"}, "values": {"band_gap_eV": 2.73, "gap_type": "indirect", "valence_top_at": "Γ", "conduction_bottom_at": "zone-boundary point k = (0, 1, 0)", "least_direct_gap_eV": 3.1, "least_direct_gap_at": "near k = (0, 0.83, 0)", "numerical_error_eV": 0.25, "quasiparticle_weight_at_valence_top": 0.77, "quasiparticle_weight_at_conduction_bottom": 0.8, "gap_between_the_same_states_in_r²SCAN_eV": 1.91, "gap_between_the_same_states_with_bare_exchange_eV": 7.9, "band_gap_with_spin_orbit_eV": 2.66, "least_direct_gap_with_spin_orbit_eV": 3.09}, "ground_state": {"method": "r²SCAN+rVV10", "program": "dft", "energy_above_hull_meV_per_atom": 0, "band_gap_eV": 1.87, "magnetic_order": "none"}, "notes_on_the_results": {"notes": ["G₀W₀ starts from r²SCAN without rVV10, whose gap on this structure is 1.91 eV.", "On 24 k-points, with the screening and the empty bands cut off at 100 eV, G₀W₀'s gap is an unconverged 2.36 eV between the two states that form the edges with the basis correction, but before the bands mix. Extrapolating the mesh, from 12 and 24 points, changes that by +0.01 eV. The DFT code's own correction for the incomplete basis, taken from two further runs on that finer mesh, one without it and one with it and with the program's own choice of bands and screening cutoff, changes it by +0.34 eV. The self-energy's off-diagonal terms, which let the bands mix, are from one more run on that mesh, with more bands, and change the gap by +0.01 eV. The numerical error is about ±0.25 eV, mostly from the basis. The basis's share of that error isn't measured for this crystal, but is taken as 40% of the correction, and at least 0.25 eV. That of the mixing is taken as 1% of the gap.", "r²SCAN can mix the empty f levels of La with the d levels, which the off-diagonal terms can undo.", "The weights Z, the gaps between the same states and any remark on the bands' order are for the states before they mix.", "The compact d and f levels of Ag and La converge very slowly with the basis in GW, so where they form a band edge, the gap rests on the DFT code's correction for that basis, and may be off by a few tenths of an eV.", "The quasiparticle equation is linearised, but for the off-diagonal terms' effect, which is the difference between its roots with and without them. The weights Z are from the runs without the basis correction.", "The DFT code gives the quasiparticle levels and their correction for the basis, and our own scripts extrapolate them in k-points and interpolate them onto a denser mesh of k-points."]}, "run_times": {"this_property": ["G₀W₀@r²SCAN quasiparticle energies with their ground state (12 atoms, 12 k-points, 825 bands, 100 eV screening cutoff): 1.8 min on 4 vCPUs (Intel Xeon).", "G₀W₀@r²SCAN quasiparticle energies with their ground state (12 atoms, 24 k-points, 825 bands, 100 eV screening cutoff): 38 s on 16 vCPUs (AMD EPYC).", "r²SCAN+rVV10 single point with band energies, 2 runs (12 atoms, 48 k-points): 18 s (bands at 1 k-point) and 22 s (bands at 6 k-points) on 4 vCPUs (Intel Xeon).", "G₀W₀@r²SCAN quasiparticle energies without the basis correction, with their ground state (12 atoms, 24 k-points, 825 bands, 100 eV screening cutoff): 5.8 min on 4 vCPUs (Intel Xeon).", "G₀W₀@r²SCAN quasiparticle energies with the basis correction, with their ground state (12 atoms, 24 k-points, 519 bands, 100 eV screening cutoff): 4.5 min on 4 vCPUs (Intel Xeon).", "G₀W₀@r²SCAN quasiparticle energies with the basis correction and off-diagonal terms, with their ground state (12 atoms, 24 k-points, 642 bands, 100 eV screening cutoff): 21 min on 4 vCPUs (Intel Xeon).", "r²SCAN single point, 2 runs (12 atoms): 12 s (48 k-points) and 18 s (144 k-points) on 4 vCPUs (AMD EPYC).", "r²SCAN single point with band energies (12 atoms, 48 k-points, bands at 52 k-points): 10 s on 16 vCPUs (AMD EPYC).", "r²SCAN single point with band energies, 2 runs (12 atoms, 48 k-points): 13 s (bands at 16 k-points) and 14 s (bands at 8 k-points) on 4 vCPUs (AMD EPYC).", "r²SCAN+SOC single point with band energies (12 atoms, 48 k-points, with a search for the band edges over many further k-points): 19 s on 16 vCPUs (AMD EPYC).", "Together these used 2.6 vCPU-hours."]}}